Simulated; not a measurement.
{"formula": "LaRhPtGe2", "space_group": "P4/nmm", "property": "relaxed structure and formation energy", "method": {"name": "r²SCAN", "program": "dft", "known_error": "On alloys and other crystals with few anions or none in our tests, it missed measured formation enthalpies by 0.05 eV per atom and volumes by 1.5% on average. Its competing phases and elements may have used any of our builds. Put on one zero, their energies agreed within 0.13 meV per atom in nine of ten, but about one magnetic run in fifty ended in another state."}, "notes": ["A learned potential took the relaxation's first steps, and DFT finished it. No distortion of lower symmetry was looked for, except any that an order of spins or orbitals brings, so the crystal may be unstable against one.", "The values with spin–orbit coupling rest on a further run, with no atom moved. All the others leave it out.", "The hull is built from a list of measured and predicted phases of these elements, in the same method. Most of those were relaxed by a learned potential and then loosely by DFT, which in a few left the potential's cell as it was.", "In our tests the cohesive energies of 22 transition metals missed by 0.4 eV per atom on average, and a compound carries its elements' errors in proportion.", "The states at the Fermi level are averaged over about 0.1 eV.", "A label such as Ge1 counts that element's sites, in the structure's order.", "The formation energy is relative to double hcp La, fcc Rh, fcc Pt and diamond Ge.", "Our list of phases has no other structure of this formula, so none was compared."], "structure": {"origin_choice": 2, "cell": {"a": 4.311, "c": 10.227}, "sites": [["La", "2c", 0.25, 0.25, 0.2539], ["Rh", "2a", 0.75, 0.25, 0], ["Pt", "2c", 0.25, 0.25, 0.6289], ["Ge", "2b", 0.75, 0.25, 0.5], ["Ge", "2c", 0.25, 0.25, 0.8761]], "relaxed_in": "r²SCAN", "before_relaxation": {"source": "a guess, made by putting other elements into another crystal's structure, and relaxing or resizing it with learned potentials", "space_group": "P4/nmm", "origin_choice": 2, "cell": {"a": 4.318, "c": 10.172}, "sites": [["La", "2c", 0.25, 0.25, 0.2511], ["Rh", "2a", 0.75, 0.25, 0], ["Pt", "2c", 0.25, 0.25, 0.6281], ["Ge", "2b", 0.75, 0.25, 0.5], ["Ge", "2c", 0.25, 0.25, 0.8757]]}}, "values": {"formation_energy_eV_per_atom": -1.029, "energy_above_hull_meV_per_atom": 0, "cohesive_energy_eV_per_atom": 5.59, "band_gap_eV": 0.0, "states_at_fermi_level_per_eV_per_atom": 0.39, "unenhanced_sommerfeld_coefficient_mJ_per_K2_per_mol_of_atoms": 0.92, "density_g_per_cm3": 10.17, "volume_Å3_per_atom": 19.0, "magnetic_order": "none", "formation_energy_with_spin_orbit_eV_per_atom": -1.023, "band_gap_with_spin_orbit_eV": 0.0, "states_at_fermi_level_with_spin_orbit_per_eV_per_atom": 0.39, "dimensions_of_bonding": 3, "is_polar": false, "nearest_neighbours_Å": {"Rh–Ge": 2.5, "Pt–Ge": 2.53, "La–Pt": 3.28}, "neighbours": {"La": "4 Pt at 3.28 Å, 8 Ge (4 at 3.31 and 4 at 3.33 Å) and 4 Rh at 3.38 Å [1 more Ge at 3.86 Å]", "Rh": "4 Ge at 2.50 Å, 4 Rh at 3.05 Å and 4 La at 3.38 Å", "Pt": "5 Ge at 2.53 Å and 4 La at 3.28 Å", "Ge1": "4 Pt at 2.53 Å, 4 Ge at 3.05 Å and 4 La at 3.31 Å", "Ge2": "4 Rh at 2.50 Å, 1 Pt at 2.53 Å and 4 La at 3.33 Å [1 more La at 3.86 Å]"}, "lowest_mixture_of_other_formulas": [{"formula": "LaPt2Ge2", "space_group": "P2_1/c", "share_of_atoms": 0.5, "formation_energy_eV_per_atom": -1.045, "structure_is_from": "the Materials Project"}, {"formula": "LaRh2Ge2", "space_group": "I4/mmm", "share_of_atoms": 0.5, "formation_energy_eV_per_atom": -0.967, "structure_is_from": "the Materials Project"}], "energy_above_that_mixture_meV_per_atom": -23}, "notes_on_the_results": {"notes": ["The relaxed crystal is itself among the listed phases, one built by analogy with a form of LaPtAuGe₂.", "No lower state came from starting with parallel or opposed spins."]}, "run_times": {"relaxation_and_ground_state": ["The learned potential PET-MAD, first guess at the structure, which DFT may not use (10 atoms): 16 s on 4 vCPUs (AMD EPYC).", "r²SCAN single point, 9 runs (10 atoms): from 9 s (192 k-points, light settings) to 21 s (192 k-points, spin-polarised, light settings) on 4 vCPUs (AMD EPYC), summing to 2.2 min.", "r²SCAN single point, 3 runs (20 atoms, spin-polarised, light settings): from 15 s (98 k-points) to 21 s (96 k-points) on 16 vCPUs (AMD EPYC), summing to 53 s.", "r²SCAN relaxation (10 atoms, 196 k-points, 5 steps): 24 s on 4 vCPUs (AMD EPYC).", "r²SCAN relaxation (10 atoms, 486 k-points, 5 steps): 12 s on 16 vCPUs (AMD EPYC).", "r²SCAN single point with band energies (10 atoms, 256 k-points, bands at 126 k-points): 11 s on 16 vCPUs (AMD EPYC).", "r²SCAN single point with density of states (10 atoms, 147 k-points, 1,176-point k-mesh for the density of states): 19 s on 4 vCPUs (AMD EPYC).", "r²SCAN+SOC single point with density of states (10 atoms, 147 k-points, 1,176-point k-mesh for the density of states): 27 s on 16 vCPUs (AMD EPYC).", "Together these used 40 vCPU-minutes."]}}